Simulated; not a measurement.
{"material": "amorphous Y₀.₆Be₀.₄O₁.₁₁N₀.₁₂ on 4H-SiC", "family": "amorphous insulators on GaN and silicon carbide", "design": {"channel": "4H-SiC", "host": "Y", "guest": "Be", "share": 0.4, "nitrogen": 0.1}, "what": "one periodic stack of amorphous Y₀.₆Be₀.₄O₁.₁₁N₀.₁₂ and 4H-SiC(0001), with two interfaces", "formula": "Be19Y29C120H24N7O64Si120", "method": "Quenched from the melt with the learned potential PET-MAD, and partly relaxed in r²SCAN with the channel's inner planes held. The barriers use this stack's line-up, HSE06 edges for the channel, and dielectric-dependent PBE0 edges for the vibrating glass. The channel is two mirrored halves, whose backs are capped with hydrogen and face each other across a gap.", "check_against_measurements": {"summary": "Barriers for holes were compared with 18 photoemission values from three groups, mostly of simple oxides on GaN. A change of insulator within one group's values was 0.63 eV off, against 1.03 eV for predicting no change, but among the metal oxides alone it was hardly better than predicting no change. Barriers for electrons failed the same check (1.6 eV off, no better than no change), and oxynitrides, the interface's own dipole and the other properties are unchecked.", "properties": {"barrier for holes": {"bar": "missed, with an error in a change of 0.63 eV, where 0.5 was allowed and predicting no change gives 1.03", "least_change_taken_as_resolved": "0.65 eV"}}, "failed": {"barrier for electrons": "an error in a change of 1.63 eV, against a bar of 0.50 and 1.60 for predicting no change"}}, "known_limit": "Against 12 measured cases on GaN and SiC, ten of this method's conduction edges were within about 0.8 eV, as often high as low. MgO's was about 3 eV too low, and that of an oxide of Al and Ti 1.5 eV too high. So a change in the barrier for electrons between insulators was no better than predicting none.", "caveats": ["By our own rule, a cell is partly crystallised if its cations' strongest Bragg peak is over half a perfect crystal's. Glassy ones have 0.15 to 0.4 of it, and some lie between.", "The hybrid's gaps of these glasses can miss those of real films by about 2 eV either way. Silica's is 9.9 eV against a measured 8.9 (Afanas'ev and Stesmans, 2000), and MgO's barriers on GaN are 2.3 eV for holes and 0.1 for electrons, against a measured 1.2 and 2.8 (Supardan and colleagues, 2019)."], "quench_ps": 13.8, "partly_crystallised": false, "strongest_bragg_peak_of_the_cations": 0.185, "barriers_ev": {"electrons": 0.201, "holes": 1.784}, "r2scan_gap_at_one_k_point_ev": 2.495, "largest_force_left_ev_angstrom": 0.059, "structure_from_learned_potential": {"lattice_angstrom": [[9.228, 5.328, 0.0], [-9.228, 5.328, 0.0], [0.0, 0.0, 45.103]], "sites_fractional": [["Si", 0.998, 0.5002, 0.6098], ["Si", 0.1707, 0.8362, 0.6091], ["Si", 0.0054, 0.0095, 0.6084], ["Si", 0.1692, 0.3403, 0.6049], ["Si", 0.3329, 0.6664, 0.6075], ["Si", 0.3356, 0.1697, 0.6067], ["Si", 0.4978, 0.5029, 0.6076], ["Si", 0.6671, 0.8429, 0.6073], ["Si", 0.5061, 0.0091, 0.6043], ["Si", 0.6664, 0.3347, 0.6062], ["Si", 0.8328, 0.6738, 0.612], ["Si", 0.8396, 0.1737, 0.6085], ["C", 0.165, 0.667, 0.595], ["C", 0.3342, 0.0019, 0.5932], ["C", 0.1698, 0.171, 0.5932], ["C", 0.3359, 0.5048, 0.5924], ["C", 0.4986, 0.8365, 0.5933], ["C", 0.5005, 0.3372, 0.5931], ["C", 0.6671, 0.6724, 0.5954], ["C", 0.8372, 0.0053, 0.5939], ["C", 0.6734, 0.1727, 0.5922], ["C", 0.8339, 0.5062, 0.5957], ["C", 0.0023, 0.838, 0.5963], ["C", 0.0008, 0.3387, 0.5932], ["Si", 0.1658, 0.6663, 0.5524], ["Si", 0.3329, 0.9998, 0.5515], ["Si", 0.1669, 0.1668, 0.5515], ["Si", 0.3339, 0.501, 0.5512], ["Si", 0.4996, 0.8334, 0.5515], ["Si", 0.5, 0.3341, 0.5515], ["Si", 0.6673, 0.6677, 0.5526], ["Si", 0.8343, 0.001, 0.552], ["Si", 0.6685, 0.168, 0.5511], ["Si", 0.8338, 0.5017, 0.5527], ["Si", 0.9999, 0.8338, 0.553], ["Si", 0.9993, 0.3344, 0.5517], ["C", 0.1667, 0.5, 0.5379], ["C", 0.3333, 0.8333, 0.5379], ["C", 0.1667, 1.0, 0.5379], ["C", 0.3333, 0.3333, 0.5379], ["C", 0.5, 0.6667, 0.5379], ["C", 0.5, 0.1667, 0.5379], ["C", 0.6667, 0.5, 0.5379], ["C", 0.8333, 0.8333, 0.5379], ["C", 0.6667, 1.0, 0.5379], ["C", 0.8333, 0.3333, 0.5379], ["C", 0.0, 0.6667, 0.5379], ["C", 0.0, 0.1667, 0.5379], ["Si", 0.1667, 0.5, 0.4959], ["Si", 0.3333, 0.8333, 0.4959], ["Si", 0.1667, 1.0, 0.4959], ["Si", 0.3333, 0.3333, 0.4959], ["Si", 0.5, 0.6667, 0.4959], ["Si", 0.5, 0.1667, 0.4959], ["Si", 0.6667, 0.5, 0.4959], ["Si", 0.8333, 0.8333, 0.4959], ["Si", 0.6667, 1.0, 0.4959], ["Si", 0.8333, 0.3333, 0.4959], ["Si", 0.0, 0.6667, 0.4959], ["Si", 0.0, 0.1667, 0.4959], ["C", 0.1667, 0.6667, 0.482], ["C", 0.3333, 0.0, 0.482], ["C", 0.1667, 0.1667, 0.482], ["C", 0.3333, 0.5, 0.482], ["C", 0.5, 0.8333, 0.482], ["C", 0.5, 0.3333, 0.482], ["C", 0.6667, 0.6667, 0.482], ["C", 0.8333, 0.0, 0.482], ["C", 0.6667, 0.1667, 0.482], ["C", 0.8333, 0.5, 0.482], ["C", 0.0, 0.8333, 0.482], ["C", 0.0, 0.3333, 0.482], ["Si", 0.1667, 0.6667, 0.4401], ["Si", 0.3333, 0.0, 0.4401], ["Si", 0.1667, 0.1667, 0.4401], ["Si", 0.3333, 0.5, 0.4401], ["Si", 0.5, 0.8333, 0.4401], ["Si", 0.5, 0.3333, 0.4401], ["Si", 0.6667, 0.6667, 0.4401], ["Si", 0.8333, 0.0, 0.4401], ["Si", 0.6667, 0.1667, 0.4401], ["Si", 0.8333, 0.5, 0.4401], ["Si", 0.0, 0.8333, 0.4401], ["Si", 0.0, 0.3333, 0.4401], ["C", 1.0, 0.5, 0.4263], ["C", 0.1667, 0.8333, 0.4263], ["C", 0.0, 0.0, 0.4263], ["C", 0.1667, 0.3333, 0.4263], ["C", 0.3333, 0.6667, 0.4263], ["C", 0.3333, 0.1667, 0.4263], ["C", 0.5, 0.5, 0.4263], ["C", 0.6667, 0.8333, 0.4263], ["C", 0.5, 1.0, 0.4263], ["C", 0.6667, 0.3333, 0.4263], ["C", 0.8333, 0.6667, 0.4263], ["C", 0.8333, 0.1667, 0.4263], ["Si", 1.0, 0.5, 0.3843], ["Si", 0.1667, 0.8333, 0.3843], ["Si", 0.0, 0.0, 0.3843], ["Si", 0.1667, 0.3333, 0.3843], ["Si", 0.3333, 0.6667, 0.3843], ["Si", 0.3333, 0.1667, 0.3843], ["Si", 0.5, 0.5, 0.3843], ["Si", 0.6667, 0.8333, 0.3843], ["Si", 0.5, 1.0, 0.3843], ["Si", 0.6667, 0.3333, 0.3843], ["Si", 0.8333, 0.6667, 0.3843], ["Si", 0.8333, 0.1667, 0.3843], ["C", 0.1667, 0.6667, 0.3703], ["C", 0.3333, 0.0, 0.3703], ["C", 0.1667, 0.1667, 0.3703], ["C", 0.3333, 0.5, 0.3703], ["C", 0.5, 0.8333, 0.3703], ["C", 0.5, 0.3333, 0.3703], ["C", 0.6667, 0.6667, 0.3703], ["C", 0.8333, 0.0, 0.3703], ["C", 0.6667, 0.1667, 0.3703], ["C", 0.8333, 0.5, 0.3703], ["C", 0.0, 0.8333, 0.3703], ["C", 0.0, 0.3333, 0.3703], ["H", 0.1667, 0.6667, 0.3466], ["H", 0.3333, 0.0, 0.3466], ["H", 0.1667, 0.1667, 0.3466], ["H", 0.3333, 0.5, 0.3466], ["H", 0.5, 0.8333, 0.3466], ["H", 0.5, 0.3333, 0.3466], ["H", 0.6667, 0.6667, 0.3466], ["H", 0.8333, 0.0, 0.3466], ["H", 0.6667, 0.1667, 0.3466], ["H", 0.8333, 0.5, 0.3466], ["H", 0.0, 0.8333, 0.3466], ["H", 0.0, 0.3333, 0.3466], ["Si", 0.0017, 0.4981, 0.9987], ["Si", 0.1667, 0.8309, 0.9989], ["Si", 0.9969, 0.0041, 0.9999], ["Si", 0.1735, 0.3393, 0.998], ["Si", 0.3428, 0.6744, 0.0015], ["Si", 0.3315, 0.1671, 0.9985], ["Si", 0.5048, 0.5031, 0.0006], ["Si", 0.6722, 0.8391, 0.9983], ["Si", 0.4995, 0.0007, 0.999], ["Si", 0.6673, 0.3365, 0.9993], ["Si", 0.8363, 0.6674, 0.9984], ["Si", 0.8362, 0.167, 0.0012], ["C", 0.1685, 0.6657, 0.0133], ["C", 0.3333, 0.0009, 0.0127], ["C", 0.1675, 0.1699, 0.0129], ["C", 0.3378, 0.5034, 0.0137], ["C", 0.5064, 0.8398, 0.0146], ["C", 0.4998, 0.3328, 0.0135], ["C", 0.6713, 0.6706, 0.0131], ["C", 0.8337, 0.0014, 0.015], ["C", 0.6671, 0.1692, 0.0126], ["C", 0.836, 0.5012, 0.0131], ["C", 0.0008, 0.8356, 0.0125], ["C", 0.0044, 0.3346, 0.0134], ["Si", 0.1666, 0.6664, 0.0555], ["Si", 0.3333, 0.0001, 0.0552], ["Si", 0.1667, 0.1674, 0.0553], ["Si", 0.3339, 0.5003, 0.0557], ["Si", 0.5016, 0.8348, 0.0559], ["Si", 0.4998, 0.3329, 0.0556], ["Si", 0.6678, 0.6678, 0.0553], ["Si", 0.8332, 0.9997, 0.0562], ["Si", 0.6663, 0.167, 0.0554], ["Si", 0.8339, 0.5004, 0.0554], ["Si", 0.9997, 0.8335, 0.0552], ["Si", 0.0013, 0.3337, 0.0555], ["C", 0.1667, 0.5, 0.0697], ["C", 0.3333, 0.8333, 0.0697], ["C", 0.1667, 1.0, 0.0697], ["C", 0.3333, 0.3333, 0.0697], ["C", 0.5, 0.6667, 0.0697], ["C", 0.5, 0.1667, 0.0697], ["C", 0.6667, 0.5, 0.0697], ["C", 0.8333, 0.8333, 0.0697], ["C", 0.6667, 1.0, 0.0697], ["C", 0.8333, 0.3333, 0.0697], ["C", 0.0, 0.6667, 0.0697], ["C", 0.0, 0.1667, 0.0697], ["Si", 0.1667, 0.5, 0.1116], ["Si", 0.3333, 0.8333, 0.1116], ["Si", 0.1667, 1.0, 0.1116], ["Si", 0.3333, 0.3333, 0.1116], ["Si", 0.5, 0.6667, 0.1116], ["Si", 0.5, 0.1667, 0.1116], ["Si", 0.6667, 0.5, 0.1116], ["Si", 0.8333, 0.8333, 0.1116], ["Si", 0.6667, 1.0, 0.1116], ["Si", 0.8333, 0.3333, 0.1116], ["Si", 0.0, 0.6667, 0.1116], ["Si", 0.0, 0.1667, 0.1116], ["C", 0.1667, 0.6667, 0.1256], ["C", 0.3333, 0.0, 0.1256], ["C", 0.1667, 0.1667, 0.1256], ["C", 0.3333, 0.5, 0.1256], ["C", 0.5, 0.8333, 0.1256], ["C", 0.5, 0.3333, 0.1256], ["C", 0.6667, 0.6667, 0.1256], ["C", 0.8333, 0.0, 0.1256], ["C", 0.6667, 0.1667, 0.1256], ["C", 0.8333, 0.5, 0.1256], ["C", 0.0, 0.8333, 0.1256], ["C", 0.0, 0.3333, 0.1256], ["Si", 0.1667, 0.6667, 0.1675], ["Si", 0.3333, 0.0, 0.1675], ["Si", 0.1667, 0.1667, 0.1675], ["Si", 0.3333, 0.5, 0.1675], ["Si", 0.5, 0.8333, 0.1675], ["Si", 0.5, 0.3333, 0.1675], ["Si", 0.6667, 0.6667, 0.1675], ["Si", 0.8333, 0.0, 0.1675], ["Si", 0.6667, 0.1667, 0.1675], ["Si", 0.8333, 0.5, 0.1675], ["Si", 0.0, 0.8333, 0.1675], ["Si", 0.0, 0.3333, 0.1675], ["C", 1.0, 0.5, 0.1813], ["C", 0.1667, 0.8333, 0.1813], ["C", 0.0, 0.0, 0.1813], ["C", 0.1667, 0.3333, 0.1813], ["C", 0.3333, 0.6667, 0.1813], ["C", 0.3333, 0.1667, 0.1813], ["C", 0.5, 0.5, 0.1813], ["C", 0.6667, 0.8333, 0.1813], ["C", 0.5, 1.0, 0.1813], ["C", 0.6667, 0.3333, 0.1813], ["C", 0.8333, 0.6667, 0.1813], ["C", 0.8333, 0.1667, 0.1813], ["Si", 1.0, 0.5, 0.2233], ["Si", 0.1667, 0.8333, 0.2233], ["Si", 0.0, 0.0, 0.2233], ["Si", 0.1667, 0.3333, 0.2233], ["Si", 0.3333, 0.6667, 0.2233], ["Si", 0.3333, 0.1667, 0.2233], ["Si", 0.5, 0.5, 0.2233], ["Si", 0.6667, 0.8333, 0.2233], ["Si", 0.5, 1.0, 0.2233], ["Si", 0.6667, 0.3333, 0.2233], ["Si", 0.8333, 0.6667, 0.2233], ["Si", 0.8333, 0.1667, 0.2233], ["C", 0.1667, 0.6667, 0.2373], ["C", 0.3333, 0.0, 0.2373], ["C", 0.1667, 0.1667, 0.2373], ["C", 0.3333, 0.5, 0.2373], ["C", 0.5, 0.8333, 0.2373], ["C", 0.5, 0.3333, 0.2373], ["C", 0.6667, 0.6667, 0.2373], ["C", 0.8333, 0.0, 0.2373], ["C", 0.6667, 0.1667, 0.2373], ["C", 0.8333, 0.5, 0.2373], ["C", 0.0, 0.8333, 0.2373], ["C", 0.0, 0.3333, 0.2373], ["H", 0.1667, 0.6667, 0.261], ["H", 0.3333, 0.0, 0.261], ["H", 0.1667, 0.1667, 0.261], ["H", 0.3333, 0.5, 0.261], ["H", 0.5, 0.8333, 0.261], ["H", 0.5, 0.3333, 0.261], ["H", 0.6667, 0.6667, 0.261], ["H", 0.8333, 0.0, 0.261], ["H", 0.6667, 0.1667, 0.261], ["H", 0.8333, 0.5, 0.261], ["H", 0.0, 0.8333, 0.261], ["H", 0.0, 0.3333, 0.261], ["N", 0.8262, 0.6805, 0.6508], ["O", 0.3146, 0.5073, 0.7669], ["O", 0.1282, 0.628, 0.8129], ["O", 0.0093, 0.8837, 0.6993], ["O", 0.484, 0.1671, 0.6893], ["O", 0.3168, 0.7898, 0.7556], ["O", 0.1633, 0.6183, 0.8853], ["O", 0.6696, 0.3529, 0.9622], ["O", 0.6672, 0.5386, 0.9171], ["Y", 0.2516, 0.2713, 0.8579], ["Be", 0.2912, 0.0974, 0.8159], ["O", 0.0195, 0.038, 0.6455], ["Y", 0.4089, 0.0761, 0.873], ["O", 0.652, 0.2038, 0.8917], ["O", 0.9311, 0.7774, 0.7792], ["Be", 0.4221, 0.9451, 0.9301], ["O", 0.3182, 0.1657, 0.962], ["Be", 0.0033, 0.1993, 0.8979], ["Y", 0.3948, 0.853, 0.671], ["O", 0.495, 0.9847, 0.9621], ["O", 0.1843, 0.8349, 0.6458], ["O", 0.0484, 0.295, 0.8011], ["Be", 0.5169, 0.8447, 0.9525], ["Y", 0.3897, 0.6931, 0.8734], ["Be", 0.0115, 0.5126, 0.8961], ["O", 0.6286, 0.9886, 0.691], ["N", 0.8448, 0.1767, 0.6469], ["O", 0.1453, 0.1782, 0.9035], ["O", 0.8204, 0.6439, 0.9616], ["Y", 0.3683, 0.031, 0.7479], ["O", 0.6842, 0.8263, 0.8691], ["Be", 0.5054, 0.3724, 0.8085], ["O", 0.8027, 0.4822, 0.7071], ["Y", 0.7206, 0.053, 0.8706], ["Y", 0.5488, 0.8158, 0.7358], ["O", 0.6925, 0.1393, 0.8163], ["O", 0.1982, 0.3632, 0.9614], ["O", 0.6103, 0.0351, 0.7536], ["Y", 0.6851, 0.4206, 0.8766], ["N", 0.1424, 0.2447, 0.6917], ["O", 0.3967, 0.5557, 0.9102], ["O", 0.3298, 0.2554, 0.8067], ["Be", 0.6869, 0.0341, 0.6574], ["O", 0.0889, 0.6049, 0.7206], ["O", 0.0063, 0.3604, 0.9026], ["Y", 0.493, 0.9317, 0.8033], ["O", 0.5544, 0.258, 0.7471], ["O", 0.4378, 0.2968, 0.8844], ["O", 0.5222, 0.4989, 0.9642], ["Be", 0.4985, 0.1694, 0.6547], ["O", 0.4855, 0.4954, 0.6439], ["Be", 0.707, 0.2853, 0.8279], ["O", 0.2912, 0.4895, 0.8473], ["O", 0.3688, 0.6971, 0.9654], ["Y", 0.0189, 0.6935, 0.6807], ["O", 0.3484, 0.1608, 0.6428], ["Y", 0.8333, 0.1827, 0.7757], ["Y", 0.2071, 0.275, 0.7686], ["Be", 0.8371, 0.0211, 0.9491], ["O", 0.9815, 0.1671, 0.7425], ["O", 0.9856, 0.4869, 0.647], ["O", 0.838, 0.1591, 0.9649], ["O", 0.8402, 0.3957, 0.8455], ["Y", 0.8109, 0.2962, 0.9333], ["Y", 0.2046, 0.5448, 0.9359], ["Y", 0.3268, 0.4851, 0.6787], ["O", 0.5453, 0.763, 0.787], ["O", 0.8826, 0.0097, 0.7984], ["O", 0.4714, 0.9177, 0.8511], ["N", 0.6769, 0.8599, 0.9602], ["Be", 0.0163, 0.2427, 0.7111], ["O", 0.8863, 0.5235, 0.9082], ["Be", 0.252, 0.7386, 0.7224], ["Y", 0.0852, 0.8062, 0.8166], ["Y", 0.8218, 0.8686, 0.6758], ["O", 0.5268, 0.0348, 0.641], ["O", 0.3217, 0.9816, 0.9133], ["O", 0.9186, 0.8056, 0.9116], ["Y", 0.0617, 0.4323, 0.8431], ["O", 0.2654, 0.8802, 0.7053], ["Be", 0.8564, 0.6438, 0.9242], ["O", 0.664, 0.8746, 0.6433], ["Be", 0.9202, 0.3333, 0.6636], ["O", 0.4853, 0.8495, 0.9164], ["Be", 0.0651, 0.2029, 0.6586], ["N", 0.9752, 0.1609, 0.8561], ["O", 0.3217, 0.9937, 0.7963], ["Be", 0.6667, 0.5019, 0.9524], ["N", 0.5738, 0.5255, 0.7903], ["Y", 0.644, 0.4743, 0.6727], ["O", 0.0012, 0.4826, 0.9622], ["O", 0.642, 0.313, 0.6424], ["Be", 0.9691, 0.1397, 0.8209], ["Be", 0.464, 0.5878, 0.7843], ["O", 0.5157, 0.496, 0.7078], ["O", 0.3652, 0.6908, 0.7048], ["Y", 0.6772, 0.2011, 0.7138], ["Y", 0.1315, 0.9714, 0.9366], ["O", 0.2055, 0.0915, 0.7422], ["Y", 0.958, 0.9354, 0.8716], ["N", 0.1964, 0.0252, 0.8456], ["O", 0.9253, 0.3219, 0.6992], ["Y", 0.6442, 0.4828, 0.7456], ["O", 0.5768, 0.3114, 0.8303], ["O", 0.3349, 0.6591, 0.6438], ["O", 0.9006, 0.3925, 0.7547], ["O", 0.893, 0.7553, 0.8414], ["O", 0.9789, 0.0099, 0.9636], ["Y", 0.9615, 0.937, 0.7459], ["Y", 0.7475, 0.7561, 0.8083], ["Y", 0.3696, 0.3464, 0.9293], ["Y", 0.1392, 0.5611, 0.7692], ["O", 0.7484, 0.8227, 0.7238], ["O", 0.1676, 0.3432, 0.6407], ["Y", 0.2207, 0.0823, 0.6873], ["Be", 0.9353, 0.4574, 0.7217], ["O", 0.8505, 0.0667, 0.9122], ["Y", 0.652, 0.7396, 0.918], ["O", 0.159, 0.8219, 0.963]]}, "structure_after_r2scan": {"lattice_angstrom": [[9.228, 5.328, 0.0], [-9.228, 5.328, 0.0], [0.0, 0.0, 45.103]], "sites_fractional": [["Si", 0.9962, 0.496, 0.61], ["Si", 0.169, 0.8329, 0.6093], ["Si", 0.0034, 0.0049, 0.6084], ["Si", 0.1669, 0.336, 0.6054], ["Si", 0.331, 0.6625, 0.6078], ["Si", 0.3342, 0.1665, 0.607], ["Si", 0.496, 0.4993, 0.6077], ["Si", 0.6652, 0.8382, 0.6072], ["Si", 0.5041, 0.0045, 0.6045], ["Si", 0.6635, 0.3297, 0.6069], ["Si", 0.8312, 0.6696, 0.6121], ["Si", 0.8372, 0.1688, 0.6088], ["C", 0.1635, 0.664, 0.5953], ["C", 0.3329, 0.999, 0.5934], ["C", 0.1684, 0.1679, 0.5935], ["C", 0.3335, 0.5007, 0.5927], ["C", 0.497, 0.8328, 0.5934], ["C", 0.4994, 0.3342, 0.5933], ["C", 0.6656, 0.6687, 0.5955], ["C", 0.8356, 0.0014, 0.5939], ["C", 0.6711, 0.1691, 0.5925], ["C", 0.8317, 0.5015, 0.5961], ["C", 0.001, 0.8345, 0.5963], ["C", 0.9993, 0.3351, 0.5935], ["Si", 0.1655, 0.6656, 0.5525], ["Si", 0.3326, 0.9993, 0.5516], ["Si", 0.1669, 0.1664, 0.5516], ["Si", 0.3335, 0.5003, 0.5513], ["Si", 0.4991, 0.8327, 0.5515], ["Si", 0.4997, 0.3335, 0.5517], ["Si", 0.667, 0.667, 0.5526], ["Si", 0.834, 0.0004, 0.552], ["Si", 0.6683, 0.1675, 0.5513], ["Si", 0.8332, 0.5006, 0.5529], ["Si", 0.9997, 0.8331, 0.5529], ["Si", 0.9991, 0.3337, 0.5518], ["C", 0.1667, 0.5, 0.5379], ["C", 0.3333, 0.8333, 0.5379], ["C", 0.1667, 1.0, 0.5379], ["C", 0.3333, 0.3333, 0.5379], ["C", 0.5, 0.6667, 0.5379], ["C", 0.5, 0.1667, 0.5379], ["C", 0.6667, 0.5, 0.5379], ["C", 0.8333, 0.8333, 0.5379], ["C", 0.6667, 1.0, 0.5379], ["C", 0.8333, 0.3333, 0.5379], ["C", 0.0, 0.6667, 0.5379], ["C", 0.0, 0.1667, 0.5379], ["Si", 0.1667, 0.5, 0.4959], ["Si", 0.3333, 0.8333, 0.4959], ["Si", 0.1667, 1.0, 0.4959], ["Si", 0.3333, 0.3333, 0.4959], ["Si", 0.5, 0.6667, 0.4959], ["Si", 0.5, 0.1667, 0.4959], ["Si", 0.6667, 0.5, 0.4959], ["Si", 0.8333, 0.8333, 0.4959], ["Si", 0.6667, 1.0, 0.4959], ["Si", 0.8333, 0.3333, 0.4959], ["Si", 0.0, 0.6667, 0.4959], ["Si", 0.0, 0.1667, 0.4959], ["C", 0.1667, 0.6667, 0.482], ["C", 0.3333, 0.0, 0.482], ["C", 0.1667, 0.1667, 0.482], ["C", 0.3333, 0.5, 0.482], ["C", 0.5, 0.8333, 0.482], ["C", 0.5, 0.3333, 0.482], ["C", 0.6667, 0.6667, 0.482], ["C", 0.8333, 0.0, 0.482], ["C", 0.6667, 0.1667, 0.482], ["C", 0.8333, 0.5, 0.482], ["C", 0.0, 0.8333, 0.482], ["C", 0.0, 0.3333, 0.482], ["Si", 0.1667, 0.6667, 0.4401], ["Si", 0.3333, 0.0, 0.4401], ["Si", 0.1667, 0.1667, 0.4401], ["Si", 0.3333, 0.5, 0.4401], ["Si", 0.5, 0.8333, 0.4401], ["Si", 0.5, 0.3333, 0.4401], ["Si", 0.6667, 0.6667, 0.4401], ["Si", 0.8333, 0.0, 0.4401], ["Si", 0.6667, 0.1667, 0.4401], ["Si", 0.8333, 0.5, 0.4401], ["Si", 0.0, 0.8333, 0.4401], ["Si", 0.0, 0.3333, 0.4401], ["C", 1.0, 0.5, 0.4263], ["C", 0.1667, 0.8333, 0.4263], ["C", 0.0, 0.0, 0.4263], ["C", 0.1667, 0.3333, 0.4263], ["C", 0.3333, 0.6667, 0.4263], ["C", 0.3333, 0.1667, 0.4263], ["C", 0.5, 0.5, 0.4263], ["C", 0.6667, 0.8333, 0.4263], ["C", 0.5, 1.0, 0.4263], ["C", 0.6667, 0.3333, 0.4263], ["C", 0.8333, 0.6667, 0.4263], ["C", 0.8333, 0.1667, 0.4263], ["Si", 1.0, 0.5, 0.3843], ["Si", 0.1667, 0.8333, 0.3843], ["Si", 0.0, 0.0, 0.3843], ["Si", 0.1667, 0.3333, 0.3843], ["Si", 0.3333, 0.6667, 0.3843], ["Si", 0.3333, 0.1667, 0.3843], ["Si", 0.5, 0.5, 0.3843], ["Si", 0.6667, 0.8333, 0.3843], ["Si", 0.5, 1.0, 0.3843], ["Si", 0.6667, 0.3333, 0.3843], ["Si", 0.8333, 0.6667, 0.3843], ["Si", 0.8333, 0.1667, 0.3843], ["C", 0.1667, 0.6667, 0.3703], ["C", 0.3333, 0.0, 0.3703], ["C", 0.1667, 0.1667, 0.3703], ["C", 0.3333, 0.5, 0.3703], ["C", 0.5, 0.8333, 0.3703], ["C", 0.5, 0.3333, 0.3703], ["C", 0.6667, 0.6667, 0.3703], ["C", 0.8333, 0.0, 0.3703], ["C", 0.6667, 0.1667, 0.3703], ["C", 0.8333, 0.5, 0.3703], ["C", 0.0, 0.8333, 0.3703], ["C", 0.0, 0.3333, 0.3703], ["H", 0.1667, 0.6667, 0.3466], ["H", 0.3333, 0.0, 0.3466], ["H", 0.1667, 0.1667, 0.3466], ["H", 0.3333, 0.5, 0.3466], ["H", 0.5, 0.8333, 0.3466], ["H", 0.5, 0.3333, 0.3466], ["H", 0.6667, 0.6667, 0.3466], ["H", 0.8333, 0.0, 0.3466], ["H", 0.6667, 0.1667, 0.3466], ["H", 0.8333, 0.5, 0.3466], ["H", 0.0, 0.8333, 0.3466], ["H", 0.0, 0.3333, 0.3466], ["Si", 0.9987, 0.4946, 0.999], ["Si", 0.164, 0.8285, 0.9992], ["Si", 0.9942, 0.0004, 0.0002], ["Si", 0.1709, 0.3356, 0.9985], ["Si", 0.3393, 0.671, 0.0017], ["Si", 0.3287, 0.1635, 0.9988], ["Si", 0.5021, 0.4995, 0.0005], ["Si", 0.6689, 0.8353, 0.9988], ["Si", 0.4969, 0.9976, 0.9994], ["Si", 0.665, 0.3328, 0.9998], ["Si", 0.8329, 0.6631, 0.9984], ["Si", 0.8342, 0.1639, 0.0015], ["C", 0.1659, 0.6632, 0.0133], ["C", 0.3314, 0.9983, 0.013], ["C", 0.165, 0.1665, 0.0131], ["C", 0.336, 0.5009, 0.0137], ["C", 0.5033, 0.8366, 0.0147], ["C", 0.4975, 0.3299, 0.0136], ["C", 0.6686, 0.6671, 0.0131], ["C", 0.8314, 0.9985, 0.0152], ["C", 0.6653, 0.166, 0.0128], ["C", 0.8339, 0.4984, 0.0133], ["C", 0.9979, 0.8322, 0.0126], ["C", 0.0022, 0.3317, 0.0136], ["Si", 0.1661, 0.6658, 0.0555], ["Si", 0.333, 0.9997, 0.0552], ["Si", 0.1661, 0.1668, 0.0553], ["Si", 0.3337, 0.4998, 0.0557], ["Si", 0.501, 0.8342, 0.056], ["Si", 0.4993, 0.3322, 0.0556], ["Si", 0.6673, 0.6672, 0.0553], ["Si", 0.8327, 0.9992, 0.0562], ["Si", 0.6659, 0.1664, 0.0554], ["Si", 0.8336, 0.4999, 0.0554], ["Si", 0.999, 0.8327, 0.0551], ["Si", 0.001, 0.3331, 0.0555], ["C", 0.1667, 0.5, 0.0697], ["C", 0.3333, 0.8333, 0.0697], ["C", 0.1667, 1.0, 0.0697], ["C", 0.3333, 0.3333, 0.0697], ["C", 0.5, 0.6667, 0.0697], ["C", 0.5, 0.1667, 0.0697], ["C", 0.6667, 0.5, 0.0697], ["C", 0.8333, 0.8333, 0.0697], ["C", 0.6667, 1.0, 0.0697], ["C", 0.8333, 0.3333, 0.0697], ["C", 0.0, 0.6667, 0.0697], ["C", 0.0, 0.1667, 0.0697], ["Si", 0.1667, 0.5, 0.1116], ["Si", 0.3333, 0.8333, 0.1116], ["Si", 0.1667, 1.0, 0.1116], ["Si", 0.3333, 0.3333, 0.1116], ["Si", 0.5, 0.6667, 0.1116], ["Si", 0.5, 0.1667, 0.1116], ["Si", 0.6667, 0.5, 0.1116], ["Si", 0.8333, 0.8333, 0.1116], ["Si", 0.6667, 1.0, 0.1116], ["Si", 0.8333, 0.3333, 0.1116], ["Si", 0.0, 0.6667, 0.1116], ["Si", 0.0, 0.1667, 0.1116], ["C", 0.1667, 0.6667, 0.1256], ["C", 0.3333, 0.0, 0.1256], ["C", 0.1667, 0.1667, 0.1256], ["C", 0.3333, 0.5, 0.1256], ["C", 0.5, 0.8333, 0.1256], ["C", 0.5, 0.3333, 0.1256], ["C", 0.6667, 0.6667, 0.1256], ["C", 0.8333, 0.0, 0.1256], ["C", 0.6667, 0.1667, 0.1256], ["C", 0.8333, 0.5, 0.1256], ["C", 0.0, 0.8333, 0.1256], ["C", 0.0, 0.3333, 0.1256], ["Si", 0.1667, 0.6667, 0.1675], ["Si", 0.3333, 0.0, 0.1675], ["Si", 0.1667, 0.1667, 0.1675], ["Si", 0.3333, 0.5, 0.1675], ["Si", 0.5, 0.8333, 0.1675], ["Si", 0.5, 0.3333, 0.1675], ["Si", 0.6667, 0.6667, 0.1675], ["Si", 0.8333, 0.0, 0.1675], ["Si", 0.6667, 0.1667, 0.1675], ["Si", 0.8333, 0.5, 0.1675], ["Si", 0.0, 0.8333, 0.1675], ["Si", 0.0, 0.3333, 0.1675], ["C", 1.0, 0.5, 0.1813], ["C", 0.1667, 0.8333, 0.1813], ["C", 0.0, 0.0, 0.1813], ["C", 0.1667, 0.3333, 0.1813], ["C", 0.3333, 0.6667, 0.1813], ["C", 0.3333, 0.1667, 0.1813], ["C", 0.5, 0.5, 0.1813], ["C", 0.6667, 0.8333, 0.1813], ["C", 0.5, 1.0, 0.1813], ["C", 0.6667, 0.3333, 0.1813], ["C", 0.8333, 0.6667, 0.1813], ["C", 0.8333, 0.1667, 0.1813], ["Si", 1.0, 0.5, 0.2233], ["Si", 0.1667, 0.8333, 0.2233], ["Si", 0.0, 0.0, 0.2233], ["Si", 0.1667, 0.3333, 0.2233], ["Si", 0.3333, 0.6667, 0.2233], ["Si", 0.3333, 0.1667, 0.2233], ["Si", 0.5, 0.5, 0.2233], ["Si", 0.6667, 0.8333, 0.2233], ["Si", 0.5, 1.0, 0.2233], ["Si", 0.6667, 0.3333, 0.2233], ["Si", 0.8333, 0.6667, 0.2233], ["Si", 0.8333, 0.1667, 0.2233], ["C", 0.1667, 0.6667, 0.2373], ["C", 0.3333, 0.0, 0.2373], ["C", 0.1667, 0.1667, 0.2373], ["C", 0.3333, 0.5, 0.2373], ["C", 0.5, 0.8333, 0.2373], ["C", 0.5, 0.3333, 0.2373], ["C", 0.6667, 0.6667, 0.2373], ["C", 0.8333, 0.0, 0.2373], ["C", 0.6667, 0.1667, 0.2373], ["C", 0.8333, 0.5, 0.2373], ["C", 0.0, 0.8333, 0.2373], ["C", 0.0, 0.3333, 0.2373], ["H", 0.1667, 0.6667, 0.261], ["H", 0.3333, 0.0, 0.261], ["H", 0.1667, 0.1667, 0.261], ["H", 0.3333, 0.5, 0.261], ["H", 0.5, 0.8333, 0.261], ["H", 0.5, 0.3333, 0.261], ["H", 0.6667, 0.6667, 0.261], ["H", 0.8333, 0.0, 0.261], ["H", 0.6667, 0.1667, 0.261], ["H", 0.8333, 0.5, 0.261], ["H", 0.0, 0.8333, 0.261], ["H", 0.0, 0.3333, 0.261], ["N", 0.826, 0.6747, 0.651], ["O", 0.302, 0.4853, 0.7674], ["O", 0.1189, 0.6072, 0.8131], ["O", 0.0037, 0.8695, 0.6993], ["O", 0.4707, 0.1368, 0.6896], ["O", 0.3087, 0.7702, 0.7559], ["O", 0.156, 0.604, 0.8858], ["O", 0.6659, 0.3452, 0.9626], ["O", 0.6601, 0.523, 0.9171], ["Y", 0.2375, 0.2474, 0.8583], ["Be", 0.278, 0.0742, 0.8159], ["O", 0.016, 0.0289, 0.6456], ["Y", 0.401, 0.0595, 0.8726], ["O", 0.6425, 0.1891, 0.892], ["O", 0.923, 0.7587, 0.7793], ["Be", 0.416, 0.939, 0.9305], ["O", 0.3132, 0.1594, 0.9624], ["Be", 0.9928, 0.1833, 0.8979], ["Y", 0.3917, 0.8452, 0.6713], ["O", 0.4917, 0.9804, 0.9624], ["O", 0.1818, 0.831, 0.6463], ["O", 0.0358, 0.2711, 0.802], ["Be", 0.5119, 0.8402, 0.9527], ["Y", 0.3806, 0.6752, 0.8736], ["Be", 0.0038, 0.4964, 0.896], ["O", 0.6278, 0.9744, 0.6912], ["N", 0.8418, 0.168, 0.6474], ["O", 0.1378, 0.1681, 0.9043], ["O", 0.8129, 0.6358, 0.9616], ["Y", 0.3587, 0.0113, 0.7476], ["O", 0.674, 0.8077, 0.8716], ["Be", 0.4918, 0.3458, 0.8081], ["O", 0.7936, 0.4658, 0.7075], ["Y", 0.7082, 0.033, 0.8719], ["Y", 0.5415, 0.7965, 0.7357], ["O", 0.6802, 0.1173, 0.8166], ["O", 0.1952, 0.3581, 0.9619], ["O", 0.6018, 0.0151, 0.7535], ["Y", 0.6756, 0.4048, 0.8761], ["N", 0.1327, 0.2264, 0.6923], ["O", 0.3912, 0.547, 0.9113], ["O", 0.317, 0.232, 0.8066], ["Be", 0.6842, 0.0227, 0.6573], ["O", 0.0799, 0.5883, 0.7211], ["O", 0.997, 0.3455, 0.9024], ["Y", 0.4813, 0.9086, 0.8031], ["O", 0.5472, 0.2381, 0.7469], ["O", 0.428, 0.2811, 0.8842], ["O", 0.5185, 0.4933, 0.964], ["Be", 0.4933, 0.1579, 0.655], ["O", 0.4835, 0.4902, 0.6441], ["Be", 0.6944, 0.2628, 0.8278], ["O", 0.2791, 0.4681, 0.8486], ["O", 0.3631, 0.6916, 0.9654], ["Y", 0.0171, 0.682, 0.6804], ["O", 0.3473, 0.1572, 0.6434], ["Y", 0.8221, 0.1634, 0.7762], ["Y", 0.1946, 0.2535, 0.769], ["Be", 0.8305, 0.0125, 0.9495], ["O", 0.9694, 0.1467, 0.7427], ["O", 0.9832, 0.4802, 0.6475], ["O", 0.8342, 0.1529, 0.9652], ["O", 0.8286, 0.3749, 0.845], ["Y", 0.8026, 0.2842, 0.9334], ["Y", 0.1978, 0.5358, 0.9365], ["Y", 0.3201, 0.4725, 0.6784], ["O", 0.535, 0.7395, 0.7866], ["O", 0.868, 0.987, 0.7996], ["O", 0.4612, 0.8974, 0.8511], ["N", 0.671, 0.854, 0.9607], ["Be", 0.0068, 0.226, 0.7116], ["O", 0.8791, 0.5092, 0.908], ["Be", 0.2444, 0.7203, 0.7225], ["Y", 0.0729, 0.7833, 0.817], ["Y", 0.8191, 0.8604, 0.6757], ["O", 0.5247, 0.0263, 0.6413], ["O", 0.3167, 0.9766, 0.9136], ["O", 0.9128, 0.7914, 0.9117], ["Y", 0.0506, 0.4107, 0.8435], ["O", 0.2544, 0.8597, 0.7059], ["Be", 0.8498, 0.6299, 0.9237], ["O", 0.6629, 0.8661, 0.6434], ["Be", 0.9171, 0.3247, 0.6638], ["O", 0.479, 0.8434, 0.9167], ["Be", 0.0585, 0.192, 0.6587], ["N", 0.9629, 0.1408, 0.857], ["O", 0.3114, 0.9723, 0.7965], ["Be", 0.6614, 0.491, 0.9525], ["N", 0.5613, 0.5006, 0.7902], ["Y", 0.6429, 0.4708, 0.6722], ["O", 0.9968, 0.4767, 0.9626], ["O", 0.6377, 0.3048, 0.6434], ["Be", 0.954, 0.1176, 0.8216], ["Be", 0.4532, 0.5649, 0.7838], ["O", 0.5062, 0.4772, 0.7076], ["O", 0.3581, 0.6765, 0.7048], ["Y", 0.6699, 0.1842, 0.7134], ["Y", 0.124, 0.9643, 0.9361], ["O", 0.1961, 0.0722, 0.743], ["Y", 0.9401, 0.9103, 0.8712], ["N", 0.183, 0.0034, 0.8459], ["O", 0.9191, 0.3081, 0.6995], ["Y", 0.6347, 0.4623, 0.7452], ["O", 0.5623, 0.2861, 0.8305], ["O", 0.3322, 0.6534, 0.6441], ["O", 0.891, 0.3732, 0.7548], ["O", 0.8761, 0.7281, 0.8414], ["O", 0.9735, 0.0022, 0.9639], ["Y", 0.9538, 0.918, 0.7454], ["Y", 0.7379, 0.7328, 0.807], ["Y", 0.3622, 0.3354, 0.9294], ["Y", 0.1295, 0.5426, 0.7692], ["O", 0.7408, 0.8012, 0.7236], ["O", 0.1622, 0.3348, 0.6414], ["Y", 0.2132, 0.0662, 0.6863], ["Be", 0.9268, 0.4411, 0.7219], ["O", 0.8413, 0.0543, 0.913], ["Y", 0.6399, 0.7213, 0.9203], ["O", 0.1553, 0.821, 0.9634]]}, "definitions": "The barrier for holes is the channel's valence edge less the insulator's, and that for electrons is the insulator's conduction edge less the channel's. By our own rule, the glass's valence edge passes over one filled level for every 20 anions, which in oxides usually puts it 0.2 to 0.7 eV under the highest, and with nitrogen can put it further. Its conduction edge passes over up to as many empty levels that are spread over fewer than ten atoms.", "run_times": ["r²SCAN and HSE06 on the channel's crystal (8 atoms): 8 s on 16 vCPUs (Intel Xeon).", "melt, quench and vibrations of the glass with PET-MAD, 6 runs (112 atoms): 2,120 to 2,527 s each on 4 vCPUs (AMD EPYC).", "r²SCAN relaxation of the glass in the DFT code, 6 runs (112 atoms): 269 to 665 s each on 16 vCPUs (Intel Xeon).", "levels of the glass in the DFT code, once with HSE06 and twice with dielectric-dependent PBE0, 6 runs (112 atoms): 243 to 644 s each on 16 vCPUs (Intel Xeon).", "melt and quench of the insulator on the channel with PET-MAD, 10 runs (287 atoms): 723 to 2,411 s each on 16 vCPUs (AMD EPYC, Intel Xeon).", "r²SCAN relaxation of the stack in the DFT code, 10 runs (383 atoms): 186 to 291 s each on 16 vCPUs (Intel Xeon)."]}